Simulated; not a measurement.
{"formula": "Fr2LiCrCl6", "space_group": "P-3m1", "property": "altermagnetism and spin splitting", "method": {"name": "r²SCAN+U+rVV10 (U = 1 eV on Cr)", "program": "dft", "known_error": "Its classing of a given order agreed with a second analysis for all 137 antiferromagnets in our tests, so it is as sure as the calculated order and structure."}, "notes": ["These values belong to the calculated collinear order, which may well not be the real one, and another order would have others.", "The values leave out spin–orbit coupling.", "The remaining notes are on the crystal's structure and ground state.", "Nearly all the compounds of Fr from which the hull is built are copies of like elements' compounds, so a missing competing phase is likelier than usual.", "In our tests on five chlorides and bromides, the gap in r²SCAN with a U was up to 1.5 eV too narrow.", "r²SCAN+U+rVV10 can choose the wrong magnetic order, or give one to a crystal that really has none."], "structure": {"cell": {"a": 7.225, "c": 6.005}, "sites": [["Fr", "2d", "1/3", "2/3", 0.2391], ["Li", "1a", 0, 0, 0], ["Cr", "1b", 0, 0, 0.5], ["Cl", "6i", 0.1532, 0.8468, 0.7309]], "relaxed_in": "r²SCAN+U+rVV10 (U = 1 eV on Cr)", "starting_structure": "a guess, made by putting other elements into another crystal's structure, with its cell estimated from like compounds, by learned potentials and a fit to DFT's volumes"}, "values": {"is_altermagnet": false, "largest_spin_moment_within_a_sphere_μB": 2.74}, "ground_state": {"method": "r²SCAN+U+rVV10", "program": "dft", "energy_above_hull_meV_per_atom": 0, "magnetic_order": "antiferromagnetic"}, "notes_on_the_results": {"notes": ["In the calculated order, spins are opposed in all of the Cr–Cr pairs at 6.01 Å and in 2/3 at 7.22 Å. The real crystal's pattern can be another.", "It isn't an altermagnet, since a translation takes one spin's atoms to the other's, which makes the two spins' bands the same at every k-point. None of the orders that were searched is one."]}}